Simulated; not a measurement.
{"formula": "WS2", "space_group": "P-6m2", "property": "second-order optical susceptibility", "method": {"name": "r²SCAN perturbation theory to third order, for the electrons at low frequency with the ions held, on the structure from r²SCAN+rVV10", "program": "The DFT code, with our own scripts for the figures over directions", "known_error": "In our tests on CdTe, ZnGeP₂, GaAs and ZnO, whose gaps in r²SCAN are under 1.5 eV, the largest entries were 1.2, 1.2, 1.35 and 3.2 times those measured with infrared light (ZnO's by Zu et al., arXiv:2304.14532), and a smaller entry was far rougher."}, "notes": ["The response has local fields but no excitons, and keeps r²SCAN's own gap, which is about 1.3 eV on its k-mesh, though a mesh can miss the band edges.", "d is half of χ⁽²⁾, in Voigt's notation with x along a and z along c. Symmetry, and Kleinman's at low frequency, gives the entries that aren't listed, and all change sign in the inverted crystal.", "A powder's d is Kurtz and Perry's root mean square over orientations, which ignores phase matching. The largest d is a size, without its sign.", "A direction in square brackets is a lattice vector's.", "The values leave out spin–orbit coupling.", "The remaining notes are on the crystal's structure and ground state.", "The gap in r²SCAN+rVV10 is typically 20 to 30% too narrow, by our tests."], "caution": "The crystal's structure or ground state is in some doubt; see the notes after the results.", "values": {"powder_d_pm_per_V": 4.31, "largest_d_with_pump_and_harmonic_polarised_alike_pm_per_V": 6.24, "light_polarised_for_that_d": "along [1 −1 0]", "d_pm_per_V": {"d22": 6.24}, "refractive_indices_for_light_polarised": {"across c": 3.583, "along c": 2.191}, "miller_ratio_pm_per_V": 0.006}, "measured": ["Measured on WS2 (P63/mmc): refractive index 3.75 (at 1550 nm, in the basal plane, spectroscopic ellipsometry).", "Measured on WS2 (layered, uniaxial, P63/mmc): refractive index 2.44 (at 1550 nm, along c, spectroscopic ellipsometry)."], "structure": {"cell": {"a": 3.169, "c": 19.319}, "sites": [["W", "1a", 0, 0, 0], ["W", "2h", "1/3", "2/3", 0.3233], ["S", "2g", 0, 0, 0.2424], ["S", "2g", 0, 0, 0.4042], ["S", "2h", "1/3", "2/3", 0.0809]], "relaxed_in": "r²SCAN+rVV10", "starting_structure": "a calculated one from the Alexandria database"}, "ground_state": {"method": "r²SCAN+rVV10", "program": "dft", "energy_above_hull_meV_per_atom": 8, "magnetic_order": "none"}, "notes_on_the_results": {"notes": ["Miller's ratio is the powder's d over the cube of the mean linear susceptibility. The run bounds its own numerical error at 0.02 pm/V in an entry of d.", "The remaining notes are on the crystal's structure and ground state.", "In a separate calculation of its elastic constants at 0 K, a strain lowered the structure's energy, so it came out mechanically unstable. These values are for it undistorted.", "The crystal lies 8 meV per atom above another structure of this formula, a measured one (COD 9012191) in space group P6_3/mmc."]}, "run_times": {"this_property": ["r²SCAN DFPT Raman tensors and χ⁽²⁾ with their ground state (9 atoms, 98 k-points, 288-point k-mesh for the density and further k-points of its own for the field's response): 2.0 min on 16 vCPUs (AMD EPYC)."]}}